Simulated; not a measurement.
{"material": "amorphous Fe₅₆Hf₁₈Si₁₆Ta₁₀", "nominal_atomic_percent": {"Fe": 56.0, "Hf": 18.0, "Si": 16.0, "Ta": 10.0}, "how_its_cells_were_made": "The learned potential PET-OMat-S 1.0 cooled 4 melts of about 100 atoms (starting temperature 2400 to 2500 K) at 27 to 28 K/ps, with its pressure corrected to DFT's, to 45% of their starting temperature, and then to 300 K in a few ps. VASP, in r²SCAN at one k-point, with collinear spin from a ferromagnetic start, then relaxed each glass's atoms and volume at 0 K. So fast a quench leaves more disorder than a real glass has, and the composition may really crystallise or unmix.", "cell": "Number 1 of 4. One cell's values scatter about the glass's.", "atoms_in_the_cell": {"Fe": 56, "Hf": 18, "Si": 16, "Ta": 10}, "structure": {"method": "A learned potential's quench, relaxed in r²SCAN by VASP.", "cubic_cell_side_angstrom": 11.238, "positions_angstrom": {"Fe": [[0.89, 7.37, 0.25], [3.75, 1.9, 2.03], [6.85, 10.19, 8.01], [3.77, 1.28, 4.6], [6.79, 1.56, 7.44], [10.42, 8.33, 4.37], [7.4, 6.99, 8.12], [7.62, 7.03, 10.73], [7.81, 3.23, 0.51], [4.23, 1.74, 10.96], [5.37, 2.8, 5.84], [0.47, 0.32, 11.0], [1.5, 8.82, 4.07], [2.41, 3.41, 9.28], [9.84, 3.98, 3.76], [5.38, 5.63, 6.38], [9.37, 5.69, 8.41], [10.05, 7.13, 6.66], [7.7, 10.95, 1.43], [8.06, 2.59, 2.71], [1.44, 3.31, 4.21], [3.51, 7.9, 10.11], [6.88, 10.99, 5.76], [1.44, 1.49, 2.53], [9.83, 3.95, 10.07], [2.81, 8.93, 6.2], [5.7, 3.24, 1.76], [7.69, 6.6, 5.81], [4.79, 10.04, 4.72], [7.05, 6.91, 2.17], [5.94, 7.2, 4.27], [3.28, 10.7, 3.01], [8.98, 6.46, 3.77], [1.78, 2.36, 0.2], [9.31, 3.05, 7.78], [8.43, 8.9, 6.36], [5.17, 7.34, 0.46], [2.54, 5.8, 9.56], [6.16, 3.14, 10.19], [11.1, 9.45, 6.63], [0.37, 3.77, 2.17], [2.62, 4.15, 2.19], [9.29, 4.86, 6.02], [0.19, 5.36, 5.03], [11.03, 9.12, 10.73], [10.73, 1.62, 3.89], [4.42, 0.21, 6.78], [3.58, 4.67, 7.62], [7.38, 10.33, 10.35], [9.8, 10.64, 5.03], [1.89, 10.81, 7.22], [5.61, 0.42, 9.33], [5.27, 8.92, 2.52], [1.98, 9.68, 10.56], [11.16, 0.92, 6.52], [3.93, 9.55, 8.42]], "Hf": [[8.41, 2.11, 5.38], [0.83, 6.45, 2.74], [8.35, 1.52, 9.81], [9.19, 8.8, 9.03], [3.0, 5.58, 5.19], [7.68, 9.22, 3.76], [9.5, 8.13, 1.35], [0.66, 5.07, 7.69], [2.77, 0.58, 9.31], [5.6, 8.36, 6.62], [6.93, 4.57, 4.03], [9.18, 5.15, 1.34], [0.16, 2.15, 9.04], [2.38, 2.47, 6.57], [1.08, 8.04, 8.65], [10.15, 1.96, 1.11], [0.08, 10.33, 2.28], [6.01, 0.83, 3.29]], "Si": [[7.74, 4.82, 9.87], [3.41, 7.02, 7.71], [10.94, 3.14, 5.91], [6.33, 5.21, 0.61], [6.34, 1.23, 0.47], [9.53, 10.71, 0.06], [2.82, 6.27, 0.67], [6.96, 8.87, 0.9], [4.29, 3.48, 3.8], [3.66, 8.03, 4.03], [2.52, 0.13, 0.87], [8.82, 0.42, 3.22], [5.95, 8.5, 9.58], [10.19, 6.62, 10.39], [0.99, 7.39, 5.88], [0.06, 10.63, 8.81]], "Ta": [[4.66, 2.68, 8.37], [4.78, 10.22, 0.16], [5.36, 5.86, 9.29], [0.79, 4.7, 11.05], [9.07, 0.05, 7.41], [2.79, 8.65, 1.55], [3.95, 4.17, 11.17], [1.49, 11.2, 4.8], [7.12, 4.2, 7.38], [4.51, 5.94, 2.57]]}}, "density": {"method": "The volume that VASP's r²SCAN gave after the learned potential's quench.", "known_error": "Against 31 measured amorphous metals it was 3% high on average, and its root-mean-square error in a change was 9%.", "g_per_cm3": 10.1}}